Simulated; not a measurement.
{"formula": "AgBS2", "space_group": "P2_1", "property": "Pockels effect", "method": {"name": "r²SCAN perturbation theory for χ⁽²⁾, the Raman tensors, the Born charges and the vibrations at Γ, in a clamped cell at 0 K and at low optical frequency", "program": "The DFT code, with our own scripts for combining those by Veithen, Gonze and Ghosez's formula", "known_error": "In our tests on ten bulk crystals with gaps over 1.5 eV in r²SCAN, a main entry was typically 16% from the measured one and 0.6 to 1.3 times it, but three or four times off against films of AlN and GaN, and other entries were rougher."}, "notes": ["r is in Voigt's notation, with x along a, y along b and z normal to both. Symmetry gives the entries that aren't listed, and all change sign in the inverted crystal.", "Each largest value is over all polarisations of the light and directions of the field. The field's sense, which isn't given, is the one that makes r positive, and its parts' signs follow that.", "A field E changes the refractive index n by −n³rE/2.", "The electrons' and the ions' parts are given for the six largest entries only.", "The remaining notes are on the crystal's structure and ground state.", "r²SCAN puts Cu's and Ag's filled d levels too high, so such a compound's gap is typically 0.6 to 1.1 eV too narrow, and can close."], "structure": {"cell": {"a": 4.269, "b": 4.854, "c": 7.511, "beta": 100.23}, "sites": [["Ag", "2a", 0.1778, 0, 0.1153], ["B", "2a", 0.102, 0.1016, 0.6133], ["S", "2a", 0.1599, 0.2962, 0.407], ["S", "2a", 0.2931, 0.2141, 0.8305]], "relaxed_in": "r²SCAN", "starting_structure": "a calculated one from the Alexandria database"}, "values": {"largest_r_pm_per_V": 6.08, "largest_n3r_pm_per_V": 105, "largest_n3r_over_the_permittivity_along_the_field_pm_per_V": 11.8, "of_the_largest_r": {"light_polarised": "at θ = 37° from z and φ = 103° from x", "field": "at θ = 28° from z and φ = 85° from x", "electrons_part_pm_per_V": 4.62, "ions_part_pm_per_V": 1.45, "clamped_permittivity_along_the_field": 9.17, "vibrations_that_give_most": [{"frequency_cm-1": 121, "part_pm_per_V": 0.76, "kinetic_energy": "61% on S and 30% on Ag"}, {"frequency_cm-1": 56, "part_pm_per_V": 0.22, "kinetic_energy": "83% on Ag and 14% on S"}, {"frequency_cm-1": 61, "part_pm_per_V": 0.21, "kinetic_energy": "80% on Ag and 19% on S"}]}, "of_the_largest_n3r": {"light_polarised": "at θ = 28° from z and φ = 103° from x", "field": "at θ = 39° from z and φ = 87° from x", "refractive_index": 2.605, "r_pm_per_V": 5.97, "electrons_part_pm_per_V": 4.52, "ions_part_pm_per_V": 1.45, "vibrations_that_give_most": [{"frequency_cm-1": 121, "part_pm_per_V": 0.58, "kinetic_energy": "61% on S and 30% on Ag"}, {"frequency_cm-1": 61, "part_pm_per_V": 0.32, "kinetic_energy": "80% on Ag and 19% on S"}]}, "of_the_largest_n3r_over_the_permittivity": {"light_polarised": "at θ = 24° from z and φ = 104° from x", "field": "at θ = 50° from z and φ = 97° from x", "refractive_index": 2.621, "r_pm_per_V": 5.78, "electrons_part_pm_per_V": 4.33, "ions_part_pm_per_V": 1.45, "clamped_permittivity_along_the_field": 8.82, "vibrations_that_give_most": [{"frequency_cm-1": 61, "part_pm_per_V": 0.4, "kinetic_energy": "80% on Ag and 19% on S"}, {"frequency_cm-1": 121, "part_pm_per_V": 0.4, "kinetic_energy": "61% on S and 30% on Ag"}]}, "r_pm_per_V": {"r43": -5.48, "r32": -5.21, "r22": 1.62, "r12": 1.42, "r63": 1.32, "r61": 0.81, "r52": 0.66, "r41": -0.13}, "electrons_parts_pm_per_V": {"r43": -4.52, "r32": -3.81, "r22": 1.25, "r12": -1.02, "r63": -0.2, "r61": -0.89}, "ions_parts_pm_per_V": {"r43": -0.96, "r32": -1.4, "r22": 0.37, "r12": 2.45, "r63": 1.52, "r61": 1.7}, "refractive_indices_for_light_polarised": {"at θ = 86° from z and φ = 0° from x": 2.275, "along b": 2.438, "at θ = 4° from z and φ = 180° from x": 2.659}}, "ground_state": {"method": "r²SCAN", "program": "dft", "energy_above_hull_meV_per_atom": 72, "magnetic_order": "none"}, "notes_on_the_results": {"notes": ["The electrons' response keeps r²SCAN's own gap, which is about 2.0 eV on its k-mesh, though a mesh can miss the band edges. The cell is clamped, as above its acoustic resonances, so the part that a piezoelectric strain adds is left out.", "The remaining notes are on the crystal's structure and ground state.", "The crystal lies 72 meV per atom above another structure of this formula, one built by analogy with a form of NaBS₂, in space group R3c."]}, "run_times": {"this_property": ["r²SCAN DFPT Raman tensors and χ⁽²⁾ with their ground state (8 atoms, 90 k-points, 168-point k-mesh for the density and further k-points of its own for the field's response): 65 s on 16 vCPUs (AMD EPYC).", "r²SCAN DFPT Γ-point phonons, permittivity and Born charges with their ground state (8 atoms, 108 k-points, further k-points of its own for the field's response): 49 s on 16 vCPUs (Intel Xeon).", "Together these used 30 vCPU-minutes."]}}